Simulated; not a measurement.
{"formula": "Ga2SnO4", "space_group": "Ama2", "property": "infrared spectrum", "method": {"name": "r²SCAN, from the harmonic vibrations at Γ and the Born charges", "program": "dft", "known_error": "In our tests of r²SCAN on 200 measured infrared and Raman lines of 41 crystals, half of the frequencies were within 1.6% and nine in ten within 7%, soft ones worst, but no intensity was compared with a measurement."}, "notes": ["By symmetry, the optical modes are 9A2, seen in Raman spectra alone; and 10A1 + 9B1 + 11B2, seen in both Raman and infrared spectra.", "Only a few kinds of bond are examined in naming a mode's motion, so it may also stretch others.", "The lines are at their harmonic, transverse frequencies. Stability away from Γ wasn't calculated. Intensities are areas, averaged over directions and for a mole of the formula as it's written. A relative one has the largest as 100, and is null where symmetry forbids the line. Brackets give the direction of the field that is absorbed. Only the main shares of the kinetic energy are given.", "The values leave out spin–orbit coupling.", "The remaining notes are on the crystal's structure and ground state.", "The gap in r²SCAN is typically 20 to 30% too narrow, by our tests."], "values": {"infrared_active_lines": 30, "strongest_line_cm-1": 484, "its_intensity_km_per_mol": 930, "total_intensity_km_per_mol": 4653, "highest_polar_longitudinal_frequency_cm-1": 825, "lines": [{"frequency_cm-1": 47, "symmetry": "B1 (∥ a)", "relative_intensity": 2, "raman_active": true, "kinetic_energy": "Ga 55%, O 24%, Sn 21%"}, {"frequency_cm-1": 55, "symmetry": "B2 (∥ b)", "relative_intensity": 3, "raman_active": true, "kinetic_energy": "Sn 52%, O 36%"}, {"frequency_cm-1": 93, "symmetry": "B1 (∥ a)", "relative_intensity": 22, "raman_active": true, "kinetic_energy": "O 55%, Sn 30%"}, {"frequency_cm-1": 104, "symmetry": "A1 (∥ c)", "relative_intensity": 2, "raman_active": true, "kinetic_energy": "Sn 85%"}, {"frequency_cm-1": 111, "symmetry": "A2", "relative_intensity": null, "raman_active": true, "kinetic_energy": "Ga 67%, O 26%"}, {"frequency_cm-1": 113, "symmetry": "B2 (∥ b)", "relative_intensity": 0, "raman_active": true, "kinetic_energy": "Sn 41%, O 31%, Ga 28%"}, {"frequency_cm-1": 123, "symmetry": "A2", "relative_intensity": null, "raman_active": true, "kinetic_energy": "Sn 76%"}, {"frequency_cm-1": 161, "symmetry": "A2", "relative_intensity": null, "raman_active": true, "kinetic_energy": "Ga 71%, O 24%"}, {"frequency_cm-1": 162, "symmetry": "B2 (∥ b)", "relative_intensity": 0, "raman_active": true, "kinetic_energy": "O 39%, Sn 38%, Ga 23%"}, {"frequency_cm-1": 165, "symmetry": "A1 (∥ c)", "relative_intensity": 2, "raman_active": true, "kinetic_energy": "Sn 59%, Ga 26%, O 15%"}, {"frequency_cm-1": 189, "symmetry": "A2", "relative_intensity": null, "raman_active": true, "kinetic_energy": "O 76%"}, {"frequency_cm-1": 192, "symmetry": "A1 (∥ c)", "relative_intensity": 3, "raman_active": true, "kinetic_energy": "Ga 54%, O 43%"}, {"frequency_cm-1": 209, "symmetry": "B1 (∥ a)", "relative_intensity": 0, "raman_active": true, "kinetic_energy": "O 51%, Ga 39%"}, {"frequency_cm-1": 231, "symmetry": "B2 (∥ b)", "relative_intensity": 2, "raman_active": true, "kinetic_energy": "Ga 46%, O 40%"}, {"frequency_cm-1": 241, "symmetry": "A2", "relative_intensity": null, "raman_active": true, "kinetic_energy": "Ga 68%, O 31%"}, {"frequency_cm-1": 243, "symmetry": "B1 (∥ a)", "relative_intensity": 40, "raman_active": true, "kinetic_energy": "O 72%, Ga 27%"}, {"frequency_cm-1": 249, "symmetry": "A1 (∥ c)", "relative_intensity": 3, "raman_active": true, "kinetic_energy": "O 93%"}, {"frequency_cm-1": 257, "symmetry": "A1 (∥ c)", "relative_intensity": 12, "raman_active": true, "kinetic_energy": "Ga 75%, O 20%"}, {"frequency_cm-1": 274, "symmetry": "B2 (∥ b)", "relative_intensity": 6, "raman_active": true, "kinetic_energy": "Ga 65%, O 27%"}, {"frequency_cm-1": 279, "symmetry": "B1 (∥ a)", "relative_intensity": 0, "raman_active": true, "kinetic_energy": "Ga 84%, O 15%"}, {"frequency_cm-1": 311, "symmetry": "B2 (∥ b)", "relative_intensity": 11, "raman_active": true, "kinetic_energy": "O 88%"}, {"frequency_cm-1": 353, "symmetry": "A1 (∥ c)", "relative_intensity": 2, "raman_active": true, "kinetic_energy": "O 74%, Ga 21%"}, {"frequency_cm-1": 372, "symmetry": "B2 (∥ b)", "relative_intensity": 29, "raman_active": true, "kinetic_energy": "O 61%, Ga 32%"}, {"frequency_cm-1": 394, "symmetry": "A2", "relative_intensity": null, "raman_active": true, "kinetic_energy": "O 65%, Ga 35%"}, {"frequency_cm-1": 399, "symmetry": "A1 (∥ c)", "relative_intensity": 6, "raman_active": true, "kinetic_energy": "O 59%, Ga 40%"}, {"frequency_cm-1": 484, "symmetry": "A1 (∥ c)", "relative_intensity": 100, "raman_active": true, "kinetic_energy": "O 82%, Ga 16%"}, {"frequency_cm-1": 487, "symmetry": "B2 (∥ b)", "relative_intensity": 7, "raman_active": true, "kinetic_energy": "O 87%"}, {"frequency_cm-1": 513, "symmetry": "A2", "relative_intensity": null, "raman_active": true, "kinetic_energy": "O 85%", "motion": "stretches Ga–O"}, {"frequency_cm-1": 520, "symmetry": "B1 (∥ a)", "relative_intensity": 71, "raman_active": true, "kinetic_energy": "O 82%, Ga 18%", "motion": "stretches Ga–O"}, {"frequency_cm-1": 538, "symmetry": "A1 (∥ c)", "relative_intensity": 8, "raman_active": true, "kinetic_energy": "O 94%"}, {"frequency_cm-1": 581, "symmetry": "B2 (∥ b)", "relative_intensity": 48, "raman_active": true, "kinetic_energy": "O 84%, Ga 16%", "motion": "stretches Ga–O"}, {"frequency_cm-1": 645, "symmetry": "B1 (∥ a)", "relative_intensity": 34, "raman_active": true, "kinetic_energy": "O 92%", "motion": "stretches Ga–O"}, {"frequency_cm-1": 651, "symmetry": "A2", "relative_intensity": null, "raman_active": true, "kinetic_energy": "O 89%", "motion": "stretches Ga–O"}, {"frequency_cm-1": 667, "symmetry": "A1 (∥ c)", "relative_intensity": 27, "raman_active": true, "kinetic_energy": "O 90%", "motion": "stretches Ga–O"}, {"frequency_cm-1": 678, "symmetry": "B1 (∥ a)", "relative_intensity": 4, "raman_active": true, "kinetic_energy": "O 94%", "motion": "stretches Ga–O"}, {"frequency_cm-1": 687, "symmetry": "B2 (∥ b)", "relative_intensity": 31, "raman_active": true, "kinetic_energy": "O 93%", "motion": "stretches Ga–O"}, {"frequency_cm-1": 721, "symmetry": "A2", "relative_intensity": null, "raman_active": true, "kinetic_energy": "O 93%", "motion": "stretches Ga–O"}, {"frequency_cm-1": 793, "symmetry": "B2 (∥ b)", "relative_intensity": 23, "raman_active": true, "kinetic_energy": "O 94%", "motion": "stretches Ga–O"}, {"frequency_cm-1": 798, "symmetry": "B1 (∥ a)", "relative_intensity": 0, "raman_active": true, "kinetic_energy": "O 95%", "motion": "stretches Ga–O"}]}, "structure": {"cell": {"a": 8.456, "b": 9.568, "c": 5.162}, "sites": [["Ga", "8c", 0.0514, 0.1704, 0], ["Sn", "4b", 0.25, 0.0469, 0.4752], ["O", "4a", 0, 0, 0.1324], ["O", "4b", 0.25, 0.1855, 0.158], ["O", "8c", 0.07, 0.1895, 0.647]], "relaxed_in": "r²SCAN", "starting_structure": "a calculated one, made by putting other elements into a structure from the Materials Project or the Crystallography Open Database and relaxing it with the learned potential PET-OMat"}, "ground_state": {"method": "r²SCAN", "program": "dft", "energy_above_hull_meV_per_atom": 69, "magnetic_order": "none"}, "notes_on_the_results": {"notes": ["The Born charges, as means over directions and each element's atoms, are 2.90 for Ga, 2.83 for Sn and −2.16 for O. A line's dipole needn't follow from the mean Born charges, since their principal values run from 2.31 to 3.35 for Sn and from −3.00 to −1.22 for O."]}, "run_times": {"this_property": ["r²SCAN DFPT Γ-point phonons, permittivity and Born charges with their ground state (14 atoms, 48 k-points, further k-points of its own for the field's response): 34 s on 16 vCPUs (AMD EPYC)."]}}